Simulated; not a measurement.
{"formula": "La2RhIr3Ga4", "space_group": "P-4m2", "property": "Mössbauer parameters", "of": {"nucleus": "193Ir"}, "method": {"name": "r²SCAN", "program": "dft", "known_error": "These runs use's own PAW data, which differ from the ground state's."}, "notes": ["Spin–orbit coupling is left out, which can move the gradients at and beside Ir. In our tests it moved some heavy elements' by next to nothing, and Bi's in Bi₂Se₃ by over half."], "structure": {"cell": {"a": 4.321, "c": 10.127}, "sites": [["La", "2g", 0, 0.5, 0.2403], ["Rh", "1a", 0, 0, 0], ["Ir", "1b", 0.5, 0.5, 0], ["Ir", "2g", 0, 0.5, 0.6302], ["Ga", "1c", 0.5, 0.5, 0.5], ["Ga", "1d", 0, 0, 0.5], ["Ga", "2g", 0, 0.5, 0.8782]], "relaxed_in": "r²SCAN", "starting_structure": "a calculated one from the Alexandria database"}, "values": {"sites": {"Ir1": {"isomer_shift_mm_per_s": 0.2, "quadrupole_splitting_mm_per_s": 4.55, "Vzz_1e21_V_per_m2": 29.5, "asymmetry": 0, "Vzz_axis": "along c"}, "Ir2": {"isomer_shift_mm_per_s": 1.06, "quadrupole_splitting_mm_per_s": -2.17, "Vzz_1e21_V_per_m2": -14.1, "asymmetry": 0.01, "Vzz_axis": "along c (towards a neighbouring Ga)"}}, "mean_isomer_shift_mm_per_s": 0.77}, "ground_state": {"method": "r²SCAN", "program": "dft", "energy_above_hull_meV_per_atom": 0, "magnetic_order": "none"}, "notes_on_the_results": {"notes": ["The parameters are for atoms at rest. Velocities are for the γ ray of 73 keV. The splitting has the sign of eQVzz, for the ground level's tabulated quadrupole moment Q of +751 mb (Stone, IAEA, INDC(NDS)-0833, 2021). A site's number counts its element's sites in the structure's order.", "By Löwdin's projections in the DFT code, Ir1's d orbitals hold 8.10 electrons, and dxy + dx²−y² − (dxz + dyz)/2 − dz² is −0.15, with z along the axis of Vzz; Ir2's d orbitals hold 8.18 electrons, and dxy + dx²−y² − (dxz + dyz)/2 − dz² is 0.00, with z along the axis of Vzz. These counts move charge from anions to cations, so they compare only between sites with like neighbours, and to about 0.03 electron. A positive imbalance makes Vzz more positive, but uneven p orbitals, which aren't counted, often outweigh it.", "The isomer shift is against Ir metal, from the density at the nucleus by a straight line that is fitted to the measured shifts of 7 sites. So few sites make the known error itself unsure, and five of them are complex ions, which we calculated in salts of our own choice."]}, "run_times": {"this_property": ["r²SCAN single point with electric field gradients (10 atoms, 2,048 k-points): 1.9 min on 4 vCPUs (Intel Xeon).", "r²SCAN single point with electric field gradients on a coarser k-mesh as a check (10 atoms, 968 k-points): 78 s on 4 vCPUs (Intel Xeon).", "r²SCAN single point (10 atoms, 486 k-points): 27 s on 4 vCPUs (AMD EPYC).", "Together these used 14 vCPU-minutes."]}}